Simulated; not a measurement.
{"formula": "KGdBeF6", "space_group": "P2_1/m", "property": "relaxed structure and formation energy", "method": {"name": "r²SCAN", "program": "dft", "known_error": "On oxides and halides in our tests, it missed measured formation enthalpies by 0.07 eV per atom and volumes by 1% on average. Its competing phases and elements may have used any of our builds. Put on one zero, their energies agreed within 0.13 meV per atom in nine of ten, but about one magnetic run in fifty ended in another state."}, "notes": ["A learned potential took the relaxation's first steps, and DFT finished it. No distortion of lower symmetry was looked for, except any that an order of spins or orbitals brings, so the crystal may be unstable against one.", "The hull is built from a list of measured and predicted phases of these elements, in the same method. Most of those were relaxed by a learned potential and then loosely by DFT, which in a few left the potential's cell as it was.", "A label such as F1 counts that element's sites, in the structure's order.", "The formation energy is relative to bcc K, ferromagnetic hcp Gd, hcp Be and F₂ molecules.", "Our list of phases has no other structure of this formula, so none was compared.", "The gap of a halide in r²SCAN is typically 25 to 35% too narrow, by our tests.", "r²SCAN can choose the wrong magnetic order, or give one to a crystal that really has none."], "caution": "Some of these results are doubtful; see the notes after them.", "structure": {"cell": {"a": 6.316, "b": 5.923, "c": 7.03, "beta": 112.61}, "sites": [["K", "2e", 0.0693, 0.25, 0.2082], ["Gd", "2e", 0.3849, 0.25, 0.8193], ["Be", "2e", 0.7644, 0.25, 0.5324], ["F", "2e", 0.5439, 0.25, 0.5739], ["F", "2e", 0.9792, 0.25, 0.7379], ["F", "4f", 0.2266, 0.5405, 0.5965], ["F", "4f", 0.3151, 0.5023, 0.0383]], "relaxed_in": "r²SCAN", "before_relaxation": {"source": "a guess, made by putting other elements into another crystal's structure, and relaxing or resizing it with learned potentials", "space_group": "P2_1/m", "cell": {"a": 6.384, "b": 5.836, "c": 7.076, "beta": 112.83}, "sites": [["K", "2e", 0.0704, 0.25, 0.2054], ["Gd", "2e", 0.3843, 0.25, 0.818], ["Be", "2e", 0.7683, 0.25, 0.5383], ["F", "2e", 0.5502, 0.25, 0.5803], ["F", "2e", 0.9825, 0.25, 0.7429], ["F", "4f", 0.2234, 0.5368, 0.5898], ["F", "4f", 0.3161, 0.5031, 0.0373]]}}, "values": {"formation_energy_eV_per_atom": -3.85, "energy_above_hull_meV_per_atom": 0, "cohesive_energy_eV_per_atom": 5.4, "band_gap_eV": 6.51, "gap_is_direct": false, "least_direct_gap_eV": 6.8, "density_g_per_cm3": 4.37, "volume_Å3_per_atom": 13.49, "magnetic_order": "ferromagnetic", "kind_of_order_is_decided_in_this_method": false, "net_moment_μB_per_formula_unit": 7.0, "dimensions_of_bonding": 3, "is_polar": false, "nearest_neighbours_Å": {"Be–F": 1.53, "Gd–F": 2.28, "K–F": 2.74}, "neighbours": {"K": "12 F at 2.74 to 3.13 Å [distorted KF₁₂ anticuboctahedron]", "Gd": "8 F at 2.28 to 2.40 Å", "Be": "4 F (1 at 1.53, 2 at 1.55 and 1 at 1.56 Å) [BeF₄ tetrahedron]", "F1": "1 Be at 1.53 Å, 1 Gd at 2.31 Å and 1 K at 3.11 Å", "F2": "1 Be at 1.56 Å, 1 Gd at 2.40 Å and 3 K (2 at 3.02 and 1 at 3.13 Å)", "F3": "1 Be at 1.55 Å, 1 Gd at 2.28 Å and 2 K at 2.98 and 3.05 Å", "F4": "2 Gd at 2.30 and 2.31 Å (112° apart) and 2 K at 2.74 and 2.80 Å"}, "shortest_distances_of_other_pairs_Å": {"K–Be": 3.42, "Gd–Be": 3.65, "Gd–Gd": 3.81, "K–Gd": 3.95}, "lowest_mixture_of_other_formulas": [{"formula": "KBeF3", "space_group": "P2_12_12_1", "share_of_atoms": 0.556, "formation_energy_eV_per_atom": -3.383, "structure_is_from": "the Materials Project"}, {"formula": "GdF3", "space_group": "Pnma", "share_of_atoms": 0.444, "formation_energy_eV_per_atom": -4.412, "structure_is_by_analogy": true}], "energy_above_that_mixture_meV_per_atom": -10}, "notes_on_the_results": {"notes": ["The lowest orders that were compared lie within 1 meV per magnetic atom of each other, so in this method the crystal would order only below about 10 K, if at all, unless other pairs of spins couple more strongly.", "Through its 8 F, Gd shares edges with 2 Gd, and corners with 4 Be. Through its 4 F, Be shares corners with 4 Gd. That count leaves out K.", "The relaxed crystal is itself among the listed phases, one built by analogy with a form of KYBeF₆.", "The magnetic order is undecided, since the lowest states are too close to rank with confidence.", "The gap depends on the order: in r²SCAN and on the same k-points, another state, with opposed spins and no net moment, has a gap that is 0.09 eV wider.", "The band gap runs from the top of the valence bands at the zone-boundary point k = (0, 0, 0.5) in the majority spin to the bottom of the conduction bands at the zone-boundary point k = (0, 0, 0.5) in the other. The least direct gap within one spin lies at the zone-boundary point k = (0.5, 0, −0.5). Here k is in the reciprocal axes of the conventional cell."]}, "run_times": {"relaxation_and_ground_state": ["The learned potential PET-OMat, first guess at the structure, which DFT may not use (18 atoms): 11 s on 4 vCPUs (AMD EPYC).", "r²SCAN single point, 8 runs (spin-polarised): from 8 s (18 atoms, 24 k-points, light settings) to 35 s (36 atoms, 12 k-points, light settings) on 4 vCPUs, summing to 2.8 min.", "r²SCAN single point, 10 runs (spin-polarised): from 6 s (36 atoms, 12 k-points, light settings) to 25 s (18 atoms, 160 k-points) on 16 vCPUs, summing to 2.0 min.", "r²SCAN relaxation (18 atoms, 36 k-points, spin-polarised, 6 steps): 9 s on 16 vCPUs (AMD EPYC).", "r²SCAN single point with band energies, 2 runs (18 atoms, 160 k-points, spin-polarised): 17 s (bands at 56 k-points) and 29 s (bands at 115 k-points) on 16 vCPUs.", "Together these used 58 vCPU-minutes."]}}